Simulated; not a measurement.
{"material": "amorphous SiO₂/largely crystalline HfO₂ with an oxide layer of 75% W and 25% Mo", "family": "dipole layers between amorphous silica and largely crystalline hafnia", "design": {"dopant": "W", "codopant": "Mo", "share": 25}, "added_cations_1e14_per_cm2": {"Mo": 1.81, "W": 5.44}, "method": "Learned potentials made this structure. NEP89 quenched the two films, and PET-MAD relaxed them, and then, with every mass set to 25 u, melted the middle of the stack at 5000 K, held it at 3200 K for 4.5 ps, cooled it to 1400 K in 9 ps and then to 100 K, and relaxed it. r²SCAN at 500 eV (PAW, Γ point, dipole correction) then relaxed it for up to 12 steps, towards 0.12 eV/Å. Atoms tagged 0 stayed where the potentials put them, and those tagged 2 moved as one body. The undoped stacks' and crystalline oxides' values were calculated beforehand in the DFT code, with the same PAW files. A threshold shift is the vacuum step of a blank, which is the same stack with a layer of HfO₂, less this stack's.", "check_against_measurements": "This method missed its check: for six elements, differences between mean shifts were 0.32 V off, where 0.25 was allowed and predicting no change gives 0.44. That supports a large change's direction, and not its size. The other quantities are unchecked. No measured shift was compared for Mo. No measured shift was compared for W.", "limits": "There is no silicon channel, gate metal or fixed charge, and the layer was put at the interface by hand. The potentials have no explicit long-range electrostatics. PET-MAD's energies favour large dipoles more than r²SCAN's do, so it probably exaggerates differences between layers. The slab's free faces can set its gap. The melt's height is fixed by an assumed volume for each oxide, which the added thickness mostly repeats.", "note": "This is one small glass. Its step scatters from glass to glass by 0.6 to 1.2 V, depending on the layer, so only the mean of many is a prediction. A state's shares are as the DFT code divides it among the atoms, and another division would give other shares.", "zero_of_the_shifts": "The blank only adds HfO₂ to HfO₂, which should shift nothing, yet its vacuum step lies 0.26 ± 0.05 V from that of the stack with no layer, for an unknown cause. So the zero of these shifts is unsure by about that much, and those from the blank were mostly more negative than the measured ones. This layer's mean shift is negative from the blank and positive from the stack with no layer, so the calculation doesn't show which way it moves a threshold.", "threshold_shift_of_all_cells_V": {"mean": -0.197, "standard_error": 0.074, "cells": 125, "mean_from_the_stack_with_no_layer": 0.069}, "r2SCAN": {"vacuum_step_hafnia_less_silica_eV": -1.476, "slab_gap_eV": 2.228, "highest_filled_state_shares": {"O": 0.95, "Si": 0.02, "Hf": 0.03, "W": 0.0, "Mo": 0.0}, "lowest_empty_state_shares": {"O": 0.39, "Si": 0.0, "Hf": 0.03, "W": 0.44, "Mo": 0.13}, "threshold_shift_V": -0.164, "largest_force_left_eV_per_angstrom": 0.107, "dopants": {"Mo": {"effective_coordination_number": 3.75, "oxygen_bond_angstrom": 1.765, "share_of_its_oxygens_on_Si": 0.0, "share_of_its_oxygens_on_Hf": 0.12}, "W": {"effective_coordination_number": 4.67, "oxygen_bond_angstrom": 1.841, "share_of_its_oxygens_on_Si": 0.14, "share_of_its_oxygens_on_Hf": 0.5}}, "Si_O_Si_bridges": 44, "oxygens_on_one_Si": 8, "O_O_bonds": 0}, "HSE06_on_that_structure": {"vacuum_step_hafnia_less_silica_eV": -1.569, "slab_gap_eV": 3.28}, "structure_from_the_learned_potentials": {"cell_angstrom": [10.5, 10.5, 31.0], "elements": "O O Si O Si O Si O O O O Si O Si O O Si O O O O O O Si O O O O Si O O O Si Si Si O O Si O O Si O Si O O Si Si O O Si O Si Si O Si Si O O O O O O O O O O O Si O O Si Si O O Hf Hf O O O Hf Hf O O O O Hf Hf O Hf O Hf Hf O O O O O O O Hf Hf O O O O O O O O O Hf Hf O O O Hf Hf O O Hf O Hf O O O O Hf O Hf Hf O Hf Hf O O O O O Hf O Hf O O O O W W O O O O O W O O Mo O O O O O W W O O O O Mo O O O O O O O W", "tags": "00001100111011010101000000110000100001011011001110101111010001100100101011122122111212212221211121221111211112211212122221222111222112221212122111111111111111111111111111111111", "positions_angstrom": [[2.664, 7.051, 7.589], [5.564, 3.476, 8.061], [6.219, 0.589, 7.091], [2.446, 10.055, 9.001], [4.353, 8.175, 13.444], [6.239, 9.4, 9.893], [6.163, 3.412, 6.56], [1.375, 8.033, 5.556], [5.152, 2.256, 12.913], [6.649, 6.834, 10.166], [0.161, 6.419, 12.005], [8.824, 4.387, 7.378], [8.037, 4.324, 19.415], [3.534, 5.461, 14.715], [7.292, 1.156, 8.203], [1.197, 3.624, 12.473], [5.41, 6.345, 6.067], [4.156, 7.388, 9.773], [6.736, 7.254, 5.757], [10.464, 10.454, 9.759], [0.376, 8.959, 7.808], [8.032, 5.595, 8.058], [9.531, 3.603, 8.618], [0.558, 3.048, 8.64], [3.46, 4.846, 8.639], [6.916, 9.828, 6.356], [4.352, 6.58, 13.92], [5.569, 1.23, 10.536], [0.179, 8.973, 6.21], [4.008, 6.889, 5.373], [3.392, 2.081, 8.661], [5.607, 4.732, 5.743], [1.375, 2.238, 11.561], [7.649, 8.38, 6.548], [3.836, 6.4, 8.516], [9.908, 4.815, 6.238], [5.872, 1.86, 6.094], [9.689, 0.096, 11.147], [5.21, 6.528, 7.665], [1.067, 8.139, 10.232], [4.44, 2.401, 14.392], [7.77, 8.082, 8.159], [5.532, 8.006, 10.46], [9.214, 6.988, 10.036], [9.162, 8.438, 5.911], [3.307, 0.58, 8.038], [7.892, 6.819, 9.128], [7.572, 7.365, 14.734], [2.912, 1.692, 11.583], [0.934, 4.253, 6.132], [1.93, 5.438, 14.304], [4.21, 3.451, 8.924], [6.825, 0.454, 9.834], [4.014, 3.976, 14.398], [1.014, 9.383, 9.192], [4.528, 2.131, 11.431], [0.987, 2.714, 5.511], [4.481, 3.493, 10.536], [1.383, 4.032, 7.662], [1.86, 5.415, 5.499], [4.829, 0.07, 7.787], [1.099, 2.911, 10.117], [0.156, 1.19, 11.945], [2.594, 0.757, 6.583], [7.766, 3.491, 6.579], [8.169, 0.58, 10.783], [0.278, 0.039, 5.703], [2.464, 6.873, 5.969], [5.155, 8.202, 12.013], [0.528, 1.597, 7.892], [10.241, 7.694, 11.053], [1.073, 1.298, 6.362], [2.214, 10.408, 21.748], [5.276, 5.156, 20.414], [9.016, 5.211, 21.459], [2.496, 8.701, 25.207], [1.026, 8.704, 23.813], [2.391, 3.494, 21.765], [8.996, 8.712, 23.606], [2.498, 1.699, 25.206], [8.71, 8.52, 21.386], [7.686, 10.367, 21.703], [3.313, 0.486, 17.017], [1.35, 10.452, 25.627], [9.973, 6.987, 22.023], [2.497, 5.197, 25.204], [10.414, 3.45, 24.091], [7.659, 3.517, 21.749], [7.751, 5.202, 25.191], [3.795, 6.95, 25.576], [5.16, 6.951, 24.101], [3.479, 1.676, 21.507], [3.794, 10.45, 25.582], [8.561, 5.438, 16.562], [0.865, 4.643, 17.286], [1.722, 7.038, 18.041], [8.997, 1.701, 23.609], [7.201, 8.753, 19.864], [1.029, 5.2, 23.808], [5.158, 10.451, 24.103], [3.522, 5.272, 21.472], [1.271, 9.52, 15.777], [4.874, 10.479, 21.853], [3.662, 8.545, 16.823], [3.742, 8.705, 23.621], [8.676, 0.044, 17.887], [9.954, 1.033, 15.911], [7.661, 6.675, 21.051], [10.129, 9.146, 20.066], [6.272, 8.702, 23.807], [5.161, 3.45, 24.1], [8.717, 1.693, 21.535], [10.357, 4.997, 20.059], [6.274, 1.699, 23.814], [10.156, 1.64, 20.036], [10.416, 6.951, 24.089], [3.429, 8.659, 21.534], [9.047, 6.954, 25.559], [6.604, 10.449, 25.625], [7.749, 8.702, 25.192], [9.0, 5.203, 23.606], [5.947, 7.082, 19.948], [1.35, 3.451, 25.627], [9.046, 10.454, 25.569], [3.746, 1.698, 23.62], [10.266, 0.151, 21.964], [6.206, 10.471, 20.211], [4.97, 7.188, 21.88], [7.752, 1.7, 25.196], [10.412, 10.454, 24.094], [3.794, 3.447, 25.576], [4.444, 1.85, 17.583], [3.253, 9.986, 15.156], [6.274, 5.202, 23.806], [6.605, 3.455, 25.622], [1.353, 6.948, 25.622], [4.652, 8.813, 19.766], [9.045, 3.453, 25.562], [0.919, 3.393, 20.37], [3.746, 5.197, 23.62], [6.142, 3.329, 20.402], [1.028, 1.702, 23.812], [6.606, 6.953, 25.62], [2.473, 4.742, 19.632], [3.456, 5.733, 16.313], [7.376, 4.553, 17.814], [0.819, 0.049, 20.342], [2.472, 6.94, 21.448], [3.236, 1.332, 14.404], [7.316, 1.663, 20.026], [4.732, 1.744, 19.843], [0.763, 0.09, 18.298], [0.462, 5.121, 13.283], [9.657, 9.056, 11.778], [2.06, 1.596, 19.99], [7.576, 1.027, 16.896], [10.258, 6.738, 14.54], [5.308, 2.178, 15.762], [4.889, 3.222, 21.986], [10.186, 3.342, 21.998], [3.167, 3.404, 17.512], [10.432, 10.121, 16.787], [3.119, 8.095, 18.403], [9.583, 4.364, 13.928], [9.418, 8.461, 16.619], [6.678, 6.203, 18.158], [6.111, 0.568, 17.947], [8.93, 6.994, 15.639], [5.005, 9.191, 14.536], [2.829, 8.73, 13.532], [2.227, 9.176, 19.712], [7.412, 0.317, 15.392], [5.833, 3.639, 18.205], [7.908, 2.875, 16.921], [4.102, 6.617, 18.777], [2.446, 5.041, 17.765]]}, "structure_after_r2SCAN": {"cell_angstrom": [10.5, 10.5, 31.0], "elements": "O O Si O Si O Si O O O O Si O Si O O Si O O O O O O Si O O O O Si O O O Si Si Si O O Si O O Si O Si O O Si Si O O Si O Si Si O Si Si O O O O O O O O O O O Si O O Si Si O O Hf Hf O O O Hf Hf O O O O Hf Hf O Hf O Hf Hf O O O O O O O Hf Hf O O O O O O O O O Hf Hf O O O Hf Hf O O Hf O Hf O O O O Hf O Hf Hf O Hf Hf O O O O O Hf O Hf O O O O W W O O O O O W O O Mo O O O O O W W O O O O Mo O O O O O O O W", "tags": "00001100111011010101000000110000100001011011001110101111010001100100101011122122111212212221211121221111211112211212122221222111222112221212122111111111111111111111111111111111", "positions_angstrom": [[2.664, 7.051, 7.589], [5.564, 3.476, 8.061], [6.219, 0.589, 7.091], [2.446, 10.055, 9.001], [4.397, 8.234, 13.405], [6.249, 9.408, 9.855], [6.163, 3.412, 6.56], [1.375, 8.033, 5.556], [5.221, 2.279, 12.881], [6.659, 6.837, 10.162], [0.205, 6.355, 11.947], [8.824, 4.387, 7.378], [8.146, 4.429, 19.338], [3.598, 5.504, 14.668], [7.292, 1.156, 8.203], [1.264, 3.6, 12.453], [5.41, 6.345, 6.067], [4.165, 7.389, 9.769], [6.736, 7.254, 5.757], [10.48, 10.424, 9.772], [0.376, 8.959, 7.808], [8.032, 5.595, 8.058], [9.531, 3.603, 8.618], [0.558, 3.048, 8.64], [3.46, 4.846, 8.639], [6.916, 9.828, 6.356], [4.376, 6.636, 13.86], [5.615, 1.241, 10.519], [0.179, 8.973, 6.21], [4.008, 6.889, 5.373], [3.392, 2.081, 8.661], [5.607, 4.732, 5.743], [1.415, 2.209, 11.551], [7.649, 8.38, 6.548], [3.836, 6.4, 8.516], [9.908, 4.815, 6.238], [5.872, 1.86, 6.094], [9.721, 0.061, 11.164], [5.21, 6.528, 7.665], [1.096, 8.101, 10.202], [4.545, 2.459, 14.369], [7.77, 8.082, 8.159], [5.55, 8.02, 10.432], [9.228, 6.981, 10.021], [9.162, 8.438, 5.911], [3.307, 0.58, 8.038], [7.9, 6.818, 9.123], [7.705, 7.442, 14.527], [2.958, 1.67, 11.566], [0.934, 4.253, 6.132], [2.001, 5.402, 14.275], [4.21, 3.451, 8.924], [6.862, 0.448, 9.821], [4.156, 4.041, 14.377], [1.026, 9.364, 9.188], [4.569, 2.13, 11.412], [0.987, 2.714, 5.511], [4.495, 3.497, 10.531], [1.383, 4.032, 7.662], [1.86, 5.415, 5.499], [4.829, 0.07, 7.787], [1.106, 2.876, 10.113], [0.205, 1.154, 11.951], [2.594, 0.757, 6.583], [7.766, 3.491, 6.579], [8.201, 0.538, 10.782], [0.278, 0.039, 5.703], [2.464, 6.873, 5.969], [5.188, 8.253, 11.978], [0.528, 1.597, 7.892], [10.276, 7.658, 11.031], [1.073, 1.298, 6.362], [2.305, 10.482, 21.679], [5.396, 5.244, 20.36], [9.125, 5.296, 21.381], [2.596, 8.784, 25.137], [1.126, 8.787, 23.743], [2.498, 3.582, 21.694], [9.097, 8.795, 23.536], [2.598, 1.782, 25.136], [8.825, 8.594, 21.312], [7.798, 10.447, 21.63], [3.403, 0.551, 16.996], [1.45, 10.536, 25.557], [10.074, 7.071, 21.949], [2.597, 5.28, 25.134], [10.514, 3.534, 24.021], [7.764, 3.609, 21.678], [7.851, 5.286, 25.121], [3.895, 7.033, 25.507], [5.26, 7.035, 24.031], [3.584, 1.765, 21.441], [3.894, 10.534, 25.512], [8.595, 5.549, 16.445], [0.955, 4.696, 17.22], [1.838, 7.109, 17.974], [9.097, 1.785, 23.539], [7.315, 8.836, 19.792], [1.129, 5.283, 23.738], [5.258, 10.534, 24.034], [3.634, 5.36, 21.397], [1.362, 9.587, 15.741], [4.98, 10.569, 21.791], [3.775, 8.609, 16.753], [3.843, 8.788, 23.551], [8.76, 0.135, 17.793], [10.089, 1.144, 15.828], [7.769, 6.758, 20.975], [10.248, 9.209, 19.988], [6.372, 8.786, 23.738], [5.261, 3.534, 24.03], [8.818, 1.785, 21.465], [10.474, 5.072, 19.988], [6.375, 1.783, 23.744], [10.256, 1.719, 19.967], [10.516, 7.035, 24.02], [3.536, 8.744, 21.472], [9.148, 7.038, 25.489], [6.704, 10.533, 25.556], [7.85, 8.786, 25.122], [9.1, 5.287, 23.536], [6.05, 7.173, 19.886], [1.45, 3.535, 25.558], [9.146, 10.538, 25.499], [3.846, 1.782, 23.55], [10.372, 0.234, 21.887], [6.325, 10.548, 20.151], [5.074, 7.27, 21.814], [7.852, 1.784, 25.127], [10.512, 10.538, 24.024], [3.895, 3.53, 25.506], [4.525, 1.916, 17.559], [3.336, 10.045, 15.126], [6.375, 5.286, 23.736], [6.705, 3.538, 25.552], [1.453, 7.032, 25.552], [4.76, 8.909, 19.704], [9.145, 3.536, 25.492], [1.023, 3.472, 20.305], [3.846, 5.281, 23.55], [6.252, 3.422, 20.331], [1.128, 1.786, 23.742], [6.706, 7.037, 25.55], [2.582, 4.841, 19.567], [3.538, 5.813, 16.259], [7.457, 4.651, 17.744], [0.916, 0.127, 20.27], [2.581, 7.029, 21.387], [3.324, 1.408, 14.403], [7.421, 1.749, 19.964], [4.836, 1.837, 19.774], [0.846, 0.196, 18.228], [0.523, 5.095, 13.258], [9.715, 9.014, 11.789], [2.172, 1.675, 19.923], [7.656, 1.132, 16.828], [10.37, 6.738, 14.471], [5.421, 2.23, 15.736], [4.998, 3.302, 21.916], [10.29, 3.423, 21.925], [3.267, 3.487, 17.456], [10.511, 10.226, 16.71], [3.219, 8.182, 18.338], [9.661, 4.339, 13.924], [9.476, 8.578, 16.465], [6.78, 6.299, 18.096], [6.207, 0.642, 17.888], [9.01, 7.085, 15.514], [5.074, 9.241, 14.49], [2.883, 8.812, 13.491], [2.335, 9.267, 19.631], [7.53, 0.442, 15.309], [5.928, 3.733, 18.144], [8.036, 2.97, 16.877], [4.221, 6.723, 18.736], [2.529, 5.118, 17.703]]}, "run_times": ["melt and quench of 2 cells with the learned potential PET-MAD, 64 runs (176 atoms): 2,081 to 5,469 s each on 4 vCPUs (AMD EPYC, Intel Xeon).", "r²SCAN relaxation, 127 runs (176 atoms): 154 to 815 s each on 16 vCPUs (AMD EPYC, Intel Xeon).", "HSE06 single point, 4 runs (176 atoms): 682 to 804 s each on 16 vCPUs (AMD EPYC, Intel Xeon)."]}